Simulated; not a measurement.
{"formula": "Mn2FeMoO6", "space_group": "P1", "property": "relaxed structure and formation energy", "method": {"name": "r²SCAN+U (U = 1.7 eV on Mn, 2.5 eV on Fe and 2.7 eV on Mo)", "program": "dft", "known_error": "On oxides and halides with a U in our tests, it missed measured formation enthalpies by 0.03 eV per atom and volumes by 1% on average. Its competing phases and elements may have used any of our builds. Put on one zero, their energies agreed within 0.13 meV per atom in nine of ten, but about one magnetic run in fifty ended in another state."}, "notes": ["A learned potential took the relaxation's first steps, and DFT finished it. No distortion of lower symmetry was looked for, except any that an order of spins or orbitals brings, so the crystal may be unstable against one.", "The hull is built from a list of measured and predicted phases of these elements, in the same method. Most of those were relaxed by a learned potential and then loosely by DFT, which in a few left the potential's cell as it was.", "The energies of the metals with a U, and of O₂, F₂ and Cl₂, each have a shift that is fitted to measured formation enthalpies.", "A label such as Mn1 counts that element's sites, in the structure's order.", "The formation energy is relative to Mn's fitted energy, Fe's fitted energy, Mo's fitted energy and O₂'s fitted energy.", "Our list of phases has no other structure of this formula, so none was compared.", "The gap in r²SCAN+U may be too narrow, but a U on Mo or W can also open a gap in a crystal that is really a metal.", "r²SCAN+U can choose the wrong magnetic order, or give one to a crystal that really has none.", "With a U, an order of the d orbitals can distort a crystal far more than it really does."], "caution": "Some of these results are doubtful; see the notes after them.", "values": {"formation_energy_eV_per_atom": -1.908, "energy_above_hull_meV_per_atom": 68, "band_gap_eV": 0.78, "gap_is_direct": false, "least_direct_gap_eV": 0.88, "density_g_per_cm3": 5.38, "volume_Å3_per_atom": 11.03, "magnetic_order": "ferrimagnetic", "kind_of_order_is_decided_in_this_method": true, "net_moment_μB_per_formula_unit": 4.0, "dimensions_of_bonding": 3, "is_polar": true, "nearest_neighbours_Å": {"Mo–O": 1.83, "Fe–O": 1.94, "Mn–O": 2.06}, "neighbours": {"Mn1 and Mn2": "6 O at 2.06 to 2.39 Å [MnO₆ octahedron, uneven bonds, angles 72 to 112°]", "Fe": "6 O at 1.94 to 2.28 Å [FeO₆ octahedron, uneven bonds, angles 79 to 102°]", "Mo": "6 O at 1.83 to 2.07 Å [MoO₆ octahedron, uneven bonds, angles 82 to 99°]", "O1, O2, O3, O4 and O6": "1 Fe at 1.94 to 2.17 Å, 1 Mo at 1.96 to 2.07 Å and 2 Mn at 2.06 to 2.30 Å", "O5": "1 Mo at 1.83 Å, 2 Mn at 2.14 and 2.39 Å and 1 Fe at 2.28 Å"}, "shortest_distances_of_other_pairs_Å": {"Mn–Mo": 3.0, "Mn–Fe": 3.09, "Fe–Mo": 3.74, "Mn–Mn": 3.75}, "lowest_mixture_of_other_formulas": [{"formula": "Mn3O4", "space_group": "I4_1/amd", "share_of_atoms": 0.35, "formation_energy_eV_per_atom": -2.061}, {"formula": "MnFe2O4", "space_group": "Fd-3m", "share_of_atoms": 0.35, "formation_energy_eV_per_atom": -1.826}, {"formula": "MoO2", "space_group": "P4_2/mnm", "share_of_atoms": 0.3, "formation_energy_eV_per_atom": -2.052, "structure_is_from": "the Materials Project"}], "energy_above_that_mixture_meV_per_atom": 68}, "structure": {"cell": {"a": 5.227, "b": 5.237, "c": 5.523, "alpha": 90.73, "beta": 118.04, "gamma": 119.35}, "sites": [["Mn", "1a", 0, 0, 0], ["Mn", "1a", 0.001, 0.4873, 0.5046], ["Fe", "1a", 0.4539, 0.2217, 0.6693], ["Mo", "1a", 0.4357, 0.7104, 0.1523], ["O", "1a", 0.2652, 0.3296, 0.8562], ["O", "1a", 0.2646, 0.428, 0.35], ["O", "1a", 0.5112, 0.071, 0.3602], ["O", "1a", 0.5166, 0.9303, 0.8625], ["O", "1a", 0.8862, 0.8158, 0.3556], ["O", "1a", 0.9313, 0.5858, 0.8676]], "relaxed_in": "r²SCAN+U (U = 1.7 eV on Mn, 2.5 eV on Fe and 2.7 eV on Mo)", "before_relaxation": {"source": "a calculated one from the Open Quantum Materials Database", "space_group": "R3", "cell": {"a": 5.249, "c": 13.801}, "sites": [["Mn", "3a", 0, 0, 0], ["Mn", "3a", 0, 0, 0.4978], ["Fe", "3a", 0, 0, 0.7173], ["Mo", "3a", 0, 0, 0.2146], ["O", "9b", 0.0509, 0.7137, 0.2864], ["O", "9b", 0.0592, 0.3527, 0.7875]]}}, "notes_on_the_results": {"notes": ["The crystal's relaxation began in space group R3 with 10 atoms in the primitive cell, and didn't keep that symmetry.", "Through its 6 O, Mn1 shares a face with 1 Fe, edges with 3 Mo, and corners with 6 Mn (Mn–O–Mn 118 to 122°) and 3 Fe. Through its 6 O, Mn2 shares a face with 1 Mo, edges with 3 Fe, and corners with 6 Mn (Mn–O–Mn 118 to 122°) and 3 Mo. Through its 6 O, Fe shares a face with 1 Mn, edges with 3 Mn, and corners with 3 Mn and 6 Mo. Through its 6 O, Mo shares a face with 1 Mn, edges with 3 Mn, and corners with 3 Mn and 6 Fe.", "In rougher runs, whose k-points may differ, another magnetic order lies only 3.7 meV per Mn or Fe or Mo atom above the one that is given, and has a gap in r²SCAN+U that is about 0.4 eV wider.", "Occupations of the d shells' natural orbitals, out of 1 for each spin, with U = 2.5 eV on Fe and 1.7 eV on Mn and 2.7 eV on Mo: Mn2, majority 1.00 × 2, 0.99, 0.98 × 2 and minority 0.10, 0.09, 0.04, 0.03 × 2; Mn1, majority 0.99 × 3, 0.98, 0.97 and minority 0.10, 0.09, 0.04 × 3; Fe, majority 1.00 × 3, 0.99 × 2 and minority 0.27, 0.23, 0.12 × 2, 0.10; Mo, majority 0.96, 0.40, 0.36, 0.33, 0.31 and minority 0.38, 0.37, 0.33, 0.30, 0.24.", "The electrons with a U may settle in several states, and this is the lowest that a search found in this cell. The orbitals with a U have less symmetry than the starting structure, and the atoms were free to follow.", "The band gap is indirect, from a point near k = (−0.55, 0.47, 0.45) to a point near k = (−0.24, 0.07, 0.28). Both edges of the gap belong to the minority spin. The least direct gap within one spin lies at a point near k = (−0.44, 0.32, 0.44). Here k is in the reciprocal axes of the conventional cell."]}, "run_times": {"relaxation_and_ground_state": ["r²SCAN+U single point, 4 runs (10 atoms, 98 k-points, spin-polarised): 20 to 64 s each on 4 vCPUs (AMD EPYC), summing to 2.8 min.", "r²SCAN+U search for the lowest filling of the orbitals, 3 runs (10 atoms, 3×3×3 k-mesh, spin-polarised, light settings): 10 s to 3.9 min each on 4 vCPUs (AMD EPYC), summing to 4.9 min.", "r²SCAN+U single point, 6 runs (10 atoms, spin-polarised): from 7 s (48 k-points, light settings) to 35 s (100 k-points) on 4 vCPUs (AMD EPYC), summing to 1.9 min.", "r²SCAN+U single point, 67 runs (spin-polarised): from 10 s (10 atoms, 192 k-points, light settings) to 33 s (10 atoms, 384 k-points) on 16 vCPUs (AMD EPYC), summing to 18 min.", "r²SCAN+U relaxation, 7 runs (spin-polarised): from 29 s (10 atoms, 7×7×7 k-mesh, 2 steps) to 84 s (10 atoms, 210 k-points, 17 steps) on 16 vCPUs (AMD EPYC), summing to 5.5 min.", "r²SCAN+U single point with band energies, 3 runs (10 atoms, 7×7×7 k-mesh, spin-polarised): from 19 s (bands at 30 k-points) to 26 s (bands at 508 k-points) on 16 vCPUs (AMD EPYC), summing to 68 s.", "Together these used 7.3 vCPU-hours."]}}